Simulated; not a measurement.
{"formula": "Rb3Tl3CaCl8", "space_group": "R-3m", "property": "effective masses", "method": {"name": "r²SCAN+rVV10 without spin–orbit coupling or phonons, as the bare bands' conductivity masses, averaged over each edge's carriers at 300 K", "program": "The DFT code and BoltzTraP2 26.3.1", "known_error": "Without spin–orbit coupling, masses in compounds of Tl, Pb, Bi, Po or At can be far off, and in our tests on two lead chalcogenides were about four times the measured ones or more."}, "notes": ["A carrier's mass is the harmonic mean over directions.", "The distance to the next band is the least at one k-point, among the states within 0.1 eV of the edge.", "Spin–orbit coupling on its heavy atoms can change the masses markedly.", "Coordinates of k are in the reciprocal axes of the conventional cell.", "The remaining notes are on the crystal's structure and ground state.", "Without spin–orbit coupling, the gap in r²SCAN+rVV10 of a halide of Tl or Pb is typically about 10% too narrow.", "With spin–orbit coupling a gap in r²SCAN+rVV10 is usually too narrow, so it needn't be nearer the real one than the gap without."], "values": {"electron_mass_mₑ": 0.74, "electron_masses_by_direction_mₑ": {"in the ab plane": 0.64, "along c": 1.1}, "electron_density_of_states_mass_mₑ": 0.73, "effective_density_of_conduction_states_at_300_K_per_cm3": 1.6e+19, "conduction_bottom_at": "zone-boundary point k = (0, 0, 1.5)", "distance_to_the_next_conduction_band_eV": 0.22, "hole_mass_mₑ": 2.1, "hole_masses_by_direction_mₑ": {"in the ab plane": 1.6, "along c": 6.1}, "hole_density_of_states_mass_mₑ": 6.6, "effective_density_of_valence_states_at_300_K_per_cm3": 4.2e+20, "valence_top_at": "zone-boundary point k = (0.5, 0, 0.5)", "distance_to_the_next_valence_band_eV": 0.0}, "structure": {"cell": {"a": 8.989, "c": 22.517}, "sites": [["Rb", "9d", 0.5, 0, 0.5], ["Tl", "9e", 0.5, 0, 0], ["Ca", "3a", 0, 0, 0], ["Cl", "6c", 0, 0, 0.2513], ["Cl", "18h", 0.1442, 0.8558, 0.0706]], "relaxed_in": "r²SCAN+rVV10", "starting_structure": "a calculated one from the Alexandria database"}, "ground_state": {"method": "r²SCAN+rVV10", "program": "dft", "energy_above_hull_meV_per_atom": 42, "magnetic_order": "none"}, "run_times": {"this_property": ["r²SCAN+rVV10 single point with band energies, 6 runs (15 atoms, 16 k-points): from 8 s (bands at 33 k-points) to 54 s (bands at 320 k-points) on 16 vCPUs (Intel Xeon), summing to 2.4 min.", "BoltzTraP2, band interpolation and Boltzmann transport (15 atoms, 5 bands, 406 irreducible k-points): 7 s on 4 vCPUs (Intel Xeon).", "Together these used 38 vCPU-minutes."]}}